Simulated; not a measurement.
{"formula": "MnSn4Se5", "space_group": "I4", "property": "magnetocrystalline anisotropy and orbital moments", "method": {"name": "r²SCAN with spin–orbit coupling, in the projected form, by second variation", "program": "dft", "known_error": "On insulators with first-row d³ or high-spin d⁵ ions in our tests, it missed the measured anisotropy by up to 0.35 meV per magnetic atom. On eight of those in the DFT code, second variation missed by up to 0.13 meV, which was half of that crystal's measured value, and gave the wrong sign for one with a tiny anisotropy. r²SCAN has no unique form for spins that can tilt. On 60 random magnets with small cells, in the DFT code but with older PAW data and coarser k-meshes, the spin–orbit part in its multicollinear form, which we trust less, differed from the projected form's by a median of 21%, and had the other sign for 6. In the projected form, second variation came within 10% of self-consistent runs for 56 of the 58 of those that had both."}, "notes": ["These values belong to the calculated collinear order, which may well not be the real one, and another order would have others.", "The anisotropy is for 0 K, and includes the dipolar energy. We haven't tested the orbital moments against measurements.", "The remaining notes are on the crystal's structure and ground state.", "A non-collinear magnetic order, of which none was calculated, may be lower.", "Without a U, the gap in r²SCAN+rVV10 of a compound with moments on an open d shell can be several times too narrow.", "r²SCAN+rVV10 can choose the wrong magnetic order, or give one to a crystal that really has none."], "structure": {"cell": {"a": 9.305, "c": 5.984}, "sites": [["Mn", "2a", 0, 0, 0], ["Sn", "8c", 0.1046, 0.2964, 0.5207], ["Se", "2a", 0, 0, 0.5521], ["Se", "8c", 0.098, 0.2738, 0.0426]], "relaxed_in": "r²SCAN+rVV10", "starting_structure": "a calculated one from the Alexandria database"}, "values": {"anisotropy_constant_MJ_per_m3": 0.0037, "anisotropy_energy_meV_per_magnetic_atom": 0.006, "easy_axis": "[1 −0.71 0.38]", "hard_axis": "[−0.11 0.06 1]", "direction_is_clear_of_the_known_error": false, "orbital_moments_μB": {"spins along [1 −0.71 0.38]": {"Mn": 0.013}, "spins along [0.70 1 0.05]": {"Mn": 0.013}}}, "ground_state": {"method": "r²SCAN+rVV10", "program": "dft", "energy_above_hull_meV_per_atom": 63, "magnetic_order": "antiferromagnetic"}, "notes_on_the_results": {"notes": ["In the calculated order, spins are opposed in all of the Mn–Mn pairs at 5.98 Å and in half at 7.23 Å. The real crystal's pattern can be another.", "Spin–orbit coupling is added to the collinear state by second variation. In r²SCAN the spin moments within atomic spheres are Mn ±4.39 μB. Without spin–orbit coupling, and on a rough k-mesh, the gap is about 0.6 eV.", "The easiest direction comes out as [1 −0.71 0.38]. Spins along [0.70 1 0.05] cost 0.0060 meV per magnetic atom more, and along [−0.11 0.06 1], the hardest, 0.0696. The barrier between the first two is K = 0.0037 MJ/m³, to within about 0.0001 from the k-points and their smearing. K is less than semilocal functionals usually miss by in an insulator, so which direction is easier isn't settled. The order has less symmetry than the crystal, and this is for the domain whose spins are reversed by the shortest step along [1 1 −1] and kept by that along [111].", "In meV per magnetic atom, the energy along [0.70 1 0.05] less that along [1 −0.71 0.38] is made of +0.0052 from spin–orbit coupling in second variation and +0.0008 from the dipolar fields between the atoms (without a sample's shape). Half the change in each element's spin–orbit energy is Mn −0.0012, Sn +0.0020, Se +0.0047. That splits what two elements cause together equally between them, and would add up to the first part if second order were exact.", "Orbital moments are means over a site's atoms, projected on orthogonalised (Löwdin) atomic orbitals, in second variation, and positive where parallel to the atom's spin.", "The dipolar part is summed over the spin density of the run without spin–orbit coupling. It leaves out each atom's field on itself, taking an atom to be all the points that lie nearest to it.", "In its projected form, r²SCAN sees the spin density only along the direction that is being tested, so a tilt of the spins away from that direction has no exchange field.", "The finest k-mesh has 320 points, with a smearing of 0.05 eV. The directions are compared by their free energies at that smearing. The PAW data and the cutoff, of 528 eV, are the defaults of the DFT code."]}, "run_times": {"this_property": ["r²SCAN single point (20 atoms, 40 k-points, spin-polarised): 42 s on 8 vCPUs (Intel Xeon).", "NumPy and SciPy, dipolar sum over the spin density: 8 s on 8 vCPUs (Intel Xeon).", "r²SCAN single point with force-theorem magnetic anisotropy, continued from the converged state, 2 runs (20 atoms, 40 k-points, spin-polarised): 4.4 min and 17 min (320-point k-mesh for the non-self-consistent bands) on 8 vCPUs (Intel Xeon).", "Together these used 2.9 vCPU-hours."]}}